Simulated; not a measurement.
{"formula": "LaAg2SnSe4", "space_group": "P2/m", "property": "electric field gradients and quadrupole couplings", "method": {"name": "r²SCAN+rVV10", "program": "dft", "known_error": "In our tests on 74 crystals, 83 quadrupole couplings of various elements lay typically 10% from the measured ones, and within 25% four times in five, though small ones can be far off."}, "notes": ["The gradients are for atoms at rest. Vzz is the tensor's principal value of largest size. A coupling is the size of eQVzz/h, for the isotope's tabulated quadrupole moment Q (Stone, IAEA, INDC(NDS)-0833, 2021). A site's number counts its element's sites in the structure's order.", "Spin–orbit coupling is left out, which can move the gradients at and beside Sn. In our tests it moved some heavy elements' by next to nothing, and Bi's in Bi₂Se₃ by over half."], "values": {"sites": {"Ag1": {"Vzz_1e21_V_per_m2": 2.01, "asymmetry": 0.5}, "Ag2": {"Vzz_1e21_V_per_m2": 1.7, "asymmetry": 0.53}, "La": {"Vzz_1e21_V_per_m2": 4.52, "asymmetry": 0.23, "Vzz_axis": "along a", "isotope": "139La", "quadrupole_coupling_size_MHz": 22.5, "highest_NQR_line_MHz": 4.8}, "Sn": {"Vzz_1e21_V_per_m2": -2.21, "asymmetry": 0.77}, "Se1": {"Vzz_1e21_V_per_m2": 19.5, "asymmetry": 0.1}, "Se2": {"Vzz_1e21_V_per_m2": -20.5, "asymmetry": 0.24}}}, "structure": {"cell": {"a": 6.816, "b": 4.203, "c": 7.297, "beta": 111.37}, "sites": [["Ag", "1a", 0, 0, 0], ["Ag", "1f", 0, 0.5, 0.5], ["La", "1e", 0.5, 0.5, 0], ["Sn", "1g", 0.5, 0, 0.5], ["Se", "2m", 0.2418, 0, 0.7337], ["Se", "2n", 0.2381, 0.5, 0.2537]], "relaxed_in": "r²SCAN+rVV10", "starting_structure": "a calculated one from the Alexandria database"}, "ground_state": {"method": "r²SCAN+rVV10", "program": "dft", "energy_above_hull_meV_per_atom": 87, "magnetic_order": "none"}, "notes_on_the_results": {"notes": ["At Ag1, Ag2, Sn, Se1 and Se2, a coarser mesh of k-points may change the gradient by up to a quarter, or by 0.04 × 10²¹ V/m² where it is small."]}, "run_times": {"this_property": ["r²SCAN+rVV10 single point with electric field gradients, 2 runs (8 atoms): 23 s (960 k-points) and 49 s (2,040 k-points) on 16 vCPUs."]}}